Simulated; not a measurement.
{"formula": "SrRhSb", "space_group": "Pnma", "property": "optical response and colour of a metal", "method": {"name": "r²SCAN", "program": "dft", "known_error": "In our tests on 21 metals, its reflectance near 633 nm missed the measured one by 4 percentage points in the median, but by 19 to 28 in copper, TiN and AuAl₂, and in an earlier test by 38 in VN."}, "notes": ["The spectrum is that of independent particles, without local fields or spin–orbit coupling. The free electrons' damping isn't calculated, but taken as 0.1 eV. The transitions between bands are smeared by 0.1 eV, and their lifetimes, which would smooth peaks and dips, are left out.", "A reflectance is a flat surface's at normal incidence, and the colour is that of its mirror reflection in daylight. They and ε are means over polarisations. The film is free-standing and has that mean ε, and the sunlight is AM1.5G. The sphere is far smaller than the wavelength, and a value for a range is a mean over photon energy. The dip is the lowest clear local minimum from 390 to 750 nm, and its place is only rough.", "The lowest plasmon is taken as the first energy at which ε₁ rises through zero with an ε₂ under 2, or under 5 if that zero is sharp. The strongest peak of energy loss can lie far higher. Over 8 eV ε₁ often grazes zero, so the plasmon can be many eV wide, and another zero could have counted. Its energy hasn't been tested against measurement."], "structure": {"cell": {"a": 7.731, "b": 4.737, "c": 7.752}, "sites": [["Sr", "4c", 0.0169, 0.25, 0.1881], ["Rh", "4c", 0.3207, 0.25, 0.9096], ["Sb", "4c", 0.179, 0.25, 0.588]], "relaxed_in": "r²SCAN", "starting_structure": "a calculated one from the Alexandria database"}, "values": {"unscreened_plasma_energy_of_free_electrons_eV": 3.31, "least_unscreened_plasma_energy_over_polarisations_eV": 2.81, "polarisation_of_plasmon_and_onset": "along b", "lowest_plasmon_eV": 13.07, "interband_onset_eV": null, "reflectance_percent": {"450 nm": 32, "550 nm": 31, "633 nm": 38, "650 nm": 41}, "permittivity_at_633_nm": {"ε1": -0.31, "ε2": 6.9}, "dip_in_reflectance": {"wavelength_nm": 480, "reflectance_percent": 27}, "interband_ε2": {"0.5 eV": 62, "0.75 eV": 39, "1 eV": 26, "1.25 eV": 14, "1.5 eV": 8.6, "2 eV": 6.6, "3 eV": 9.2, "5 eV": 5.5}, "plasmonic_quality_−ε1/ε2_at_633_nm": 0.04, "colour_CIELAB": {"L*": 63, "a*": 6, "b*": 1, "C*": 6}, "sunlight_absorbed_by_an_opaque_piece_percent": 49, "daylight_through_a_10_nm_film_percent": 52, "width_of_hyperbolic_range_eV": 0.0, "absorption_of_a_small_sphere_in_water_um2_per_um3": {"400 to 700 nm": 22, "700 to 1350 nm": 10}, "mean_interband_ε2_from_800_to_2500_nm": 28}, "ground_state": {"method": "r²SCAN", "program": "dft", "energy_above_hull_meV_per_atom": 55, "magnetic_order": "none"}, "notes_on_the_results": {"notes": ["The free electrons' plasma energy is 3.31 eV (2.8 along a, 4.0 along b and 3.0 along c). The plasmon is given for light polarised along b, where the crystal conducts best. That polarisation's ε₁ first rises through zero at 2.00 eV, but with an ε₂ of 5.3 that is too damped to count as a plasmon. The lowest zero that is sharp, or has little loss, is the plasmon at 13.07 eV.", "Up to 8 eV, the mean ε₂ of the transitions between bands has local peaks of 9.2 at 3.0 eV and 6.2 at 7.0 eV. For light polarised along b, the ε₂ of the transitions between bands is already over 1 at 0.3 eV, the lowest energy that is looked at, so no onset is given. A clear window, in which it stays under 1 just above the plasmon, is looked for only where the plasmon lies under 5 eV.", "At 633 nm, by axis, ε is 1.2 + 9.2i along a, −0.66 + 5.1i along b and −1.5 + 6.5i along c. Depending on the polarisation, it reflects 38% along a, 34% along b and 41% along c, a contrast of 7 points.", "Between 0.5 and 5 eV, a small sphere of it in water absorbs with its most prominent peak at 1.88 eV, where its cross-section for each volume is 27 μm² per μm³ and ε is −1.9 + 5.0i for the polarisation that absorbs most. By 5 eV that cross-section has risen further, to 52. The sphere's plasmon needs ε₁ near −3.5 and a small ε₂.", "From 6.88 eV to 7.55 eV, ε₁ is negative for one polarisation and positive for another, and that is the widest of several such stretches. But to count as hyperbolic it has to be larger in size than ε₂ in both, and no such range is 0.05 eV wide. Within that stretch it comes nearest at 7.30 eV, where ε is 0.77 + 5.9i along a, −1.0 + 7.3i along b and −0.31 + 5.0i along c.", "The remaining notes are on the crystal's structure and ground state.", "The crystal lies 55 meV per atom above another structure of this formula, one from Alexandria in space group P2_1/c."]}, "run_times": {"this_property": ["r²SCAN single point with independent-particle optics (12 atoms, 192 k-points, 96-point k-mesh for the optics, 206 bands, k·p interpolation between the k-points): 4.0 min on 4 vCPUs (Intel Xeon)."]}}